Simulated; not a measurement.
{"formula": "Cs2SbBr6Cl", "space_group": "Fm-3m", "property": "spin–orbit splittings at the band edges", "method": {"name": "r²SCAN with spin–orbit coupling", "program": "dft", "known_error": "In our tests on 11 semiconductors with no atom heavier than tellurium, r²SCAN's split-off energies were typically 5% under the measured ones (in Carrier and Wei, arXiv:cond-mat/0403409), while its gaps are usually too narrow, and its spin splittings have had only one test against measurement (Sakano et al., arXiv:1205.3005)."}, "notes": ["The bands, and so the gap, were made self-consistent with spin–orbit coupling, with no atom moved.", "The crystal has an inversion, which with time reversal keeps every level twofold, so no band's spins are split."], "caution": "The crystal's structure or ground state is in some doubt; see the notes after the results.", "structure": {"cell": {"a": 11.29}, "sites": [["Cs", "8c", 0.25, 0.25, 0.25], ["Sb", "4a", 0, 0, 0], ["Br", "24e", 0.2319, 0, 0], ["Cl", "4b", 0.5, 0.5, 0.5]], "relaxed_in": "r²SCAN+rVV10", "starting_structure": "a calculated one from the Alexandria database"}, "values": {"r²SCAN_gap_without_the_coupling_eV": 0.47, "r²SCAN_gap_with_the_coupling_eV": 0.48, "valence_top_at": "L", "conduction_bottom_at": "Γ", "valence_spin_splitting_meV": 0, "valence_spin_splitting_coefficient_α_eV_Å": 0, "conduction_spin_splitting_meV": 0, "conduction_spin_splitting_coefficient_α_eV_Å": 0}, "ground_state": {"method": "r²SCAN+rVV10", "program": "dft", "energy_above_hull_meV_per_atom": 80, "magnetic_order": "none"}, "notes_on_the_results": {"notes": ["Without the coupling, neither edge is a threefold level that lies clear of the other bands, so no split-off energy is given.", "The remaining notes are on the crystal's structure and ground state.", "In r²SCAN+rVV10, a gap as narrow as this crystal's is often half the real one, or less."]}, "run_times": {"this_property": ["r²SCAN single point, 2 runs (10 atoms): 7 s (3×3×3 k-mesh) and 9 s (5×5×5 k-mesh) on 4 vCPUs (Intel Xeon).", "r²SCAN single point with band energies, 2 runs (10 atoms, 4×4×4 k-mesh): 14 s (bands at 21 k-points) and 17 s (bands at 33 k-points) on 4 vCPUs (Intel Xeon).", "r²SCAN+SOC single point with band energies (10 atoms, 4×4×4 k-mesh, with a search for the band edges over many further k-points): 13 s on 16 vCPUs (Intel Xeon).", "Together these used 6.6 vCPU-minutes."]}}